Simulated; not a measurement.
{"formula": "Y2MgFeC", "space_group": "P4/mmm", "property": "electric field gradients and quadrupole couplings", "method": {"name": "r²SCAN", "program": "dft", "known_error": "In our tests on 74 crystals, none a known magnet or with a U, 83 quadrupole couplings lay typically 10% from the measured ones, but small ones can be far off, and in four salts with nearly degenerate d orbitals Fe's Mössbauer splittings were mostly 1.6 to 3 times too large."}, "notes": ["The gradients are for atoms at rest. Vzz is the tensor's principal value of largest size. A coupling is the size of eQVzz/h, for the isotope's tabulated quadrupole moment Q (Stone, IAEA, INDC(NDS)-0833, 2021).", "The gradients are those of the magnetic state, whose order, uneven filling of the orbitals or slight distortion can give a site a gradient or an asymmetry that the structure's symmetry forbids. Where it makes a site's atoms differ, the largest is given. An NQR line leaves out the hyperfine field of that order, which would split it.", "The remaining notes are on the crystal's structure and ground state.", "r²SCAN puts the magnetic metals Cr, Fe and Co too low in energy beside many of their compounds, so one that has been made can seem unstable, most of all where that element is among its competing phases.", "r²SCAN can give a metal moments that are too large, or that the real one lacks, and can choose the wrong order."], "caution": "Some of these results are doubtful; see the notes after them.", "values": {"sites": {"Y": {"Vzz_1e21_V_per_m2": -16.0, "asymmetry": 0.34}, "Mg": {"Vzz_1e21_V_per_m2": -0.62, "asymmetry": 0.0, "Vzz_axis": "along c", "isotope": "25Mg", "quadrupole_coupling_size_MHz": 3.0, "highest_NQR_line_MHz": 0.901}, "Fe": {"Vzz_1e21_V_per_m2": -10.0, "asymmetry": 0.0}, "C": {"Vzz_1e21_V_per_m2": -2.17, "asymmetry": 0.0}}}, "structure": {"cell": {"a": 5.069, "c": 3.791}, "sites": [["Y", "2e", 0, 0.5, 0.5], ["Mg", "1a", 0, 0, 0], ["Fe", "1c", 0.5, 0.5, 0], ["C", "1d", 0.5, 0.5, 0.5]], "relaxed_in": "r²SCAN", "starting_structure": "a calculated one from the Open Quantum Materials Database"}, "ground_state": {"method": "r²SCAN", "program": "dft", "energy_above_hull_meV_per_atom": 57, "magnetic_order": "antiferromagnetic"}, "notes_on_the_results": {"notes": ["At Y, Fe and C, a coarser mesh of k-points may change the gradient by up to a quarter, or by 0.04 × 10²¹ V/m² where it is small."]}, "run_times": {"this_property": ["r²SCAN single point with electric field gradients, 2 runs (10 atoms, spin-polarised): 22 s (972 k-points) and 33 s (2,016 k-points) on 16 vCPUs (AMD EPYC)."]}}